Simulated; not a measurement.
{"formula": "Sc2TeO6", "space_group": "P4_2/mnm", "property": "point defect", "of": {"defect": "interstitial Sc"}, "method": {"name": "HSE06 supercell at one k-point, with the atoms held where r²SCAN left them after a search in PBEsol, and corrected for its size", "program": "VASP 6.6.1, with our DFT code for the band gap and the permittivities, and pydefect 0.10.1 for the correction"}, "notes": ["Charges from +3 to −1 were calculated, in a supercell of 72 atoms whose images lie 9.5 Å apart. There, at one mean-value k-point, away from Γ, VASP relaxed twelve defect structures with PBEsol, and then, with r²SCAN, the best at each charge that the defect held. A relaxation stops, often at its first step in the second functional, once it is predicted to gain under 4 meV more in the first or 8 meV in the second, and that gain is counted. One that runs out of steps may have up to 50 meV left. The size correction (after Kumagai and Oba) uses a static permittivity of 14.7 to 15.6 by axis.", "Where Sc has a partly filled d or f shell, its levels are less sure, since its structures and spins come from semilocal functionals, and a hybrid too can misplace such a shell.", "Only its likeliest places were calculated, so a lower one may have been missed. Only the nearest neighbours are listed, so longer bonds may be left out.", "The remaining notes are on the crystal's structure and ground state.", "The gap in r²SCAN is typically 20 to 30% too narrow, by our tests."], "caution": "Some of these results are doubtful; see the notes after them.", "values": {"host_band_gap_eV": 4.35, "stable_charges": [3, 1, -1], "transition_levels": [{"charges": "+3/+1", "above_valence_band_eV": 2.34, "below_conduction_band_eV": 2.01}, {"charges": "+1/-1", "above_valence_band_eV": 2.81, "below_conduction_band_eV": 1.54}]}, "structure": {"cell": {"a": 4.739, "c": 9.46}, "sites": [["Sc", "4e", 0, 0, 0.3351], ["Te", "2a", 0, 0, 0], ["O", "4f", 0.2889, 0.2889, 0], ["O", "8j", 0.3117, 0.3117, 0.3463]], "relaxed_in": "r²SCAN", "starting_structure": "a calculated one from the Alexandria database"}, "ground_state": {"method": "r²SCAN", "program": "our DFT code", "energy_above_hull_meV_per_atom": 11, "magnetic_order": "none"}, "notes_on_the_results": {"notes": ["VASP then ran HSE06 on five of the defect's structures and on the perfect cell, with the atoms held. Those are the states that were stable in r²SCAN or might become so, with any other spin that lay lowest in PBEsol but that neither of the two could hold, and the hybrid hasn't tested any other charge. The valence-band top is the perfect cell's highest level, moved by r²SCAN's step from its k-point to the true top, and the gap of 4.3 eV is HSE06's by our DFT code. These values leave out spin–orbit coupling, which hardly changes the ground state's gap.", "As the Fermi level rises through the gap, the defect's charge goes from +3 to +1, then −1. (+3/+1) lies 2.34 eV above the valence-band top and 2.01 eV below the conduction-band bottom. It takes more than one electron at once (negative U), and there the charge +2 lies 0.44 eV higher. (+1/−1) lies 2.81 eV above the valence-band top and 1.54 eV below the conduction-band bottom. It takes more than one electron at once (negative U), and there the charge 0 lies 0.44 eV higher.", "Counting from the valence-band top, the study from r²SCAN's energies, in the same gap, has (+3/+1) at 2.45 eV; (+1/−1) at 2.77 eV.", "At a charge of +3, it has 6 O at 2.00 to 2.23 Å. At a charge of +1, it has 6 O at 1.95 to 2.30 Å. At a charge of −1, it has 6 O at 2.02 to 2.26 Å.", "HSE06 often makes so wide a gap too narrow, by a few tenths of an eV or, in the widest, by over 2 eV, so levels may lie further from one edge or both than is given, and one just inside the true gap may be missed.", "The remaining notes are on the crystal's structure and ground state.", "The crystal lies 11 meV per atom above another structure of this formula, one from the Materials Project in space group P321."], "on_the_method": {"known_error": "This sort of defect wasn't checked systematically, but donors' levels deeper than 0.1 eV were 0.3 eV from measured ones on average, and anion vacancies' 0.5 eV."}}, "run_times": {"this_property": ["Our DFT code, r²SCAN single point (18 atoms, 75 k-points): 12 s on 4 vCPUs (Intel Xeon).", "Our DFT code, HSE06 single point with band energies (18 atoms, 32 k-points, bands at 1 k-point): 21 s on 16 vCPUs (AMD EPYC).", "Our DFT code, r²SCAN single point with band energies (18 atoms, 108 k-points, bands at 4 k-points): 21 s on 4 vCPUs (Intel Xeon).", "Our DFT code, r²SCAN DFPT Γ-point phonons, permittivity and Born charges with their ground state (18 atoms, 75 k-points, further k-points of its own for the field's response): 21 s on 16 vCPUs (AMD EPYC).", "pydefect, finite-size charge corrections, 18 runs: 1 to 3 s each on 4 vCPUs (AMD EPYC), summing to 41 s.", "Its runs, timed or not, include those on the perfect crystal, and the semilocal search for the defect's structures."]}}